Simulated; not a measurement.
{"formula": "Na4Y3PuSe8", "space_group": "R-3m", "property": "magnetic ground state among collinear orders", "method": {"name": "r²SCAN+rVV10", "program": "dft", "known_error": "On compounds of Ce, Yb and the actinides in our tests, it told rightly whether a magnet has a net moment or is an antiferromagnet in 29 of 41, and gave moments to 30 of 43 that have no magnetic order."}, "notes": ["The moments are spins alone, and a site's is that within a sphere whose radius is about 0.4 of its atom's shortest bond.", "The values with spin–orbit coupling rest on a further run, with no atom moved and the spins started along c. All the others leave it out. A small change in an actinide's spin doesn't show that the coupling matters little.", "A partly filled 5f shell has several states in r²SCAN, and a calculation can end in one that is up to 0.1 eV per atom above the lowest, with another gap and another ranking of the magnetic orders.", "The moments on plutonium are the spins alone, without the orbital moment, which opposes the spin and is usually as large or larger. The real moments on plutonium, and their order, may be quite different, or they may vanish. With five 5f electrons plutonium's real moment is about 1 μB at most, and with six it is zero, so a larger spin here doesn't mean a larger real moment.", "r²SCAN puts the filled 5f levels of plutonium too high and the empty ones too low, so the real gap may be much wider than r²SCAN's.", "With spin–orbit coupling a gap in r²SCAN+rVV10 is usually too narrow, so it needn't be nearer the real one than the gap without."], "caution": "Some of these results are doubtful; see the notes after them.", "structure": {"cell": {"a": 8.285, "c": 20.56}, "sites": [["Na", "3a", 0, 0, 0], ["Na", "9e", 0.5, 0, 0], ["Y", "9d", 0.5, 0, 0.5], ["Pu", "3b", 0, 0, 0.5], ["Se", "6c", 0, 0, 0.2444], ["Se", "18h", 0.1642, 0.8358, 0.0885]], "relaxed_in": "r²SCAN+rVV10", "starting_structure": "a calculated one from the Alexandria database"}, "values": {"magnetic_order": "antiferromagnetic", "kind_of_order_is_decided_in_this_method": true, "net_moment_μB_per_formula_unit": 0.0, "site_moments_μB": {"Pu": [4.8, -4.8]}, "with_spin_orbit": {"sizes_of_spin_moments_μB": {"Pu": 4.62}}, "without_it_on_the_same_k_points": {"sizes_of_spin_moments_μB": {"Pu": 4.8}}, "list_of_orders_from_another_structure_or_filling": [{"order": "the ground state's order (spins opposed in 2/3 of the Pu–Pu pairs at 8.29 Å and 1/3 at 8.35 Å)", "energy_meV_per_magnetic_atom": -245}, {"order": "spins opposed in 2/3 of the Pu–Pu pairs at 8.29 Å and 2/3 at 8.35 Å", "energy_meV_per_magnetic_atom": -245}, {"order": "parallel spins", "energy_meV_per_magnetic_atom": 0}, {"order": "spins opposed in none of the Pu–Pu pairs at 8.29 Å and all at 8.35 Å", "energy_meV_per_magnetic_atom": 1.4}]}, "ground_state": {"method": "r²SCAN+rVV10", "program": "dft", "energy_above_hull_meV_per_atom": 1}, "notes_on_the_results": {"notes": ["By their coarse meshes of k-points, the list's energies can be several meV off.", "Spins are opposed in 2/3 of the Pu–Pu pairs at 8.28 Å and in 1/3 at 8.36 Å. The spins form alternating (101) layers, 6.8 Å apart. With its spins parallel, the net moment is 5.00 μB per formula unit, which counts the spin outside the spheres too.", "This is the lowest state found from six collinear starts. The list's distances and energies, per Pu, are from rougher runs with fewer k-points, on the structure to which parallel spins first relaxed. With the two compared states relaxed and with the full k-points, this state lies 1.7 meV per Pu below parallel spins. In the list, the states at 0 and +1.4 are metals.", "Parallel spins gain 244 meV per Pu on leaving the crystal's symmetry, under which the electrons share a degenerate level's orbitals equally. That comes from filling some of those orbitals rather than others, together with the distortion, and mostly from the filling if the atoms hardly move. The comparison of the orders allows for it.", "Spin–orbit coupling, which the search of orders leaves out, splits an f shell's levels by itself, so the real crystal may gain nothing by distorting.", "The list is from before parallel spins gained 244 meV per Pu, so its differences hold much of that gain, and aren't couplings of the spins.", "The ground state's band edges weren't searched for again with spin–orbit coupling, so its gap with that may be too wide."]}}